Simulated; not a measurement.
{"formula": "SrCa4Pd", "space_group": "Immm", "property": "relaxed structure and formation energy", "method": {"name": "r²SCAN", "program": "dft", "known_error": "On alloys and other crystals with few anions or none in our tests, it missed measured formation enthalpies by 0.05 eV per atom and volumes by 1.5% on average. Its competing phases and elements may have used any of our builds. Put on one zero, their energies agreed within 0.13 meV per atom in nine of ten, but about one magnetic run in fifty ended in another state."}, "notes": ["A learned potential took the relaxation's first steps, and DFT finished it. No distortion of lower symmetry was looked for, except any that an order of spins or orbitals brings, so the crystal may be unstable against one.", "The hull is built from a list of measured and predicted phases of these elements, in the same method. Most of those were relaxed by a learned potential and then loosely by DFT, which in a few left the potential's cell as it was.", "In our tests the cohesive energies of 22 transition metals missed by 0.4 eV per atom on average, and a compound carries its elements' errors in proportion.", "The states at the Fermi level are averaged over about 0.1 eV.", "A label such as Ca1 counts that element's sites, in the structure's order.", "The formation energy is relative to fcc Sr (ferromagnetic in r²SCAN, unlike the real metal; the moments lower that metal by about 8 meV per Sr atom), fcc Ca and fcc Pd (ferromagnetic in r²SCAN, unlike the real metal; the moments lower that metal by about 10 meV per Pd atom).", "Our list of phases has no other structure of this formula, so none was compared."], "structure": {"cell": {"a": 6.629, "b": 7.964, "c": 17.616}, "sites": [["Sr", "4i", 0, 0, 0.2021], ["Ca", "4g", 0, 0.2307, 0], ["Ca", "4j", 0.5, 0, 0.3389], ["Ca", "8l", 0, 0.2485, 0.3955], ["Pd", "4f", 0.2886, 0.5, 0]], "relaxed_in": "r²SCAN", "before_relaxation": {"source": "a calculated one from the Alexandria database", "space_group": "Immm", "cell": {"a": 6.607, "b": 7.977, "c": 17.411}, "sites": [["Sr", "4i", 0, 0, 0.2014], ["Ca", "4g", 0, 0.2265, 0], ["Ca", "4j", 0.5, 0, 0.3387], ["Ca", "8l", 0, 0.2499, 0.3942], ["Pd", "4f", 0.2856, 0.5, 0]]}}, "values": {"formation_energy_eV_per_atom": -0.224, "energy_above_hull_meV_per_atom": 61, "cohesive_energy_eV_per_atom": 2.6, "band_gap_eV": 0.0, "states_at_fermi_level_per_eV_per_atom": 0.8, "unenhanced_sommerfeld_coefficient_mJ_per_K2_per_mol_of_atoms": 1.88, "density_g_per_cm3": 2.53, "volume_Å3_per_atom": 38.75, "magnetic_order": "none", "dimensions_of_bonding": 3, "is_polar": false, "nearest_neighbours_Å": {"Pd–Pd": 2.8, "Ca–Pd": 2.87, "Sr–Ca": 3.94}, "neighbours": {"Sr": "12 Ca at 3.94 to 4.24 Å [anticuboctahedron]", "Ca1": "2 Pd at 2.87 Å (83° apart), 7 Ca (2 at 3.56, 1 at 3.67 and 4 at 3.80 Å) and 2 Sr at 4.01 Å", "Ca2": "2 Pd at 3.42 Å, 6 Ca (2 at 3.56 and 4 at 3.99 Å) and 4 Sr (2 at 4.05 and 2 at 4.10 Å)", "Ca3": "2 Pd at 3.04 Å (55° apart), 7 Ca at 3.68 to 4.01 Å and 3 Sr (1 at 3.94 and 2 at 4.24 Å)", "Pd": "1 Pd at 2.80 Å and 8 Ca (2 at 2.87, 4 at 3.04 and 2 at 3.42 Å)"}, "lowest_mixture_of_other_formulas": [{"formula": "Ca3Pd", "space_group": "Pnma", "share_of_atoms": 0.5, "formation_energy_eV_per_atom": -0.424, "structure_is_from": "the Materials Project"}, {"formula": "Ca5Pd", "space_group": "Pnma", "share_of_atoms": 0.25, "formation_energy_eV_per_atom": -0.283, "structure_is_by_analogy": true}, {"formula": "Sr2Ca", "space_group": "P-3m1", "share_of_atoms": 0.25, "formation_energy_eV_per_atom": -0.01, "structure_is_from": "our own calculations"}], "energy_above_that_mixture_meV_per_atom": 61}, "notes_on_the_results": {"notes": ["No moments survive from a start with parallel spins."]}, "run_times": {"relaxation_and_ground_state": ["The learned potential PET-MAD, first guess at the structure, which DFT may not use (12 atoms): 15 s on 4 vCPUs (AMD EPYC).", "r²SCAN single point, 3 runs (12 atoms): from 27 s (72 k-points, light settings) to 88 s (24 k-points, spin-polarised) on 4 vCPUs, summing to 2.4 min.", "r²SCAN relaxation, 2 runs (12 atoms): 13 s (96 k-points, 5 steps) and 15 s (200 k-points, 3 steps) on 16 vCPUs (AMD EPYC).", "r²SCAN single point with band energies (12 atoms, 120 k-points, bands at 108 k-points): 14 s on 16 vCPUs (AMD EPYC).", "Together these used 22 vCPU-minutes."]}}